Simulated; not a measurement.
{"formula": "Ca5Zn2In", "space_group": "I4/mcm", "property": "plasma frequency and Fermi velocity", "method": {"name": "r²SCAN", "program": "The DFT code and BoltzTraP2 26.3.1", "known_error": "In our tests on 28 metals, its plasma frequencies missed the measured ones by 13% in the median and were mostly too high, most of all in the magnets Fe and FeSn, at 1.7 and 2.6 times the measured."}, "notes": ["BoltzTraP2 interpolated the bands from 2041 irreducible k-points. The sums over the Fermi surface are at 300 K, without spin–orbit coupling. The plasma frequency is Drude's, unscreened. All electrons are taken to have one mean free path λ, which isn't calculated. Correlations that make electrons heavier are left out.", "These are the figures of the magnetic order that is given, and can change much with that order."], "caution": "The crystal's structure or ground state is in some doubt; see the notes after the results.", "values": {"plasma_frequency_eV": 3.08, "rms_fermi_velocity_1e5_m_per_s": 4.06, "resistivity_times_mean_free_path_1e-16_ohm_m2": 22.3, "lowest_plasma_frequency_eV": 2.54, "highest_plasma_frequency_eV": 3.32, "resistivity_times_mean_free_path_along_best_axis_1e-16_ohm_m2": 19.2, "resistivity_times_mean_free_path_along_worst_axis_1e-16_ohm_m2": 33.0, "spin_polarisation_of_current_percent": -28}, "structure": {"cell": {"a": 7.972, "c": 15.302}, "sites": [["Ca", "4c", 0, 0, 0], ["Ca", "16l", 0.1759, 0.6759, 0.1444], ["Zn", "8h", 0.3902, 0.8902, 0], ["In", "4a", 0, 0, 0.25]], "relaxed_in": "r²SCAN", "starting_structure": "a calculated one from the Alexandria database"}, "ground_state": {"method": "r²SCAN", "program": "dft", "energy_above_hull_meV_per_atom": 0, "magnetic_order": "ferromagnetic"}, "notes_on_the_results": {"notes": ["The plasma frequency is 3.32 eV in the ab plane and 2.54 along c, with a root mean square of 3.08.", "The resistivity times λ is 19.2 × 10⁻¹⁶ Ω m² in the ab plane and 33.0 along c, with a harmonic mean of 22.3.", "The mean plasma frequency is 1.85 eV for the majority spin and 2.46 eV for the minority spin, which add in squares. In these sums the two spins have 0.25 and 0.42 states per eV and atom, with root-mean-square velocities of 3.97 and 4.11 × 10⁵ m/s. With one relaxation time, the current's spin polarisation is 28%, in favour of the minority spin.", "The remaining notes are on the crystal's structure and ground state.", "DFT often gives a metal weak moments that the real one lacks, so this one's may not be real."]}, "run_times": {"this_property": ["r²SCAN single point with band energies, 13 runs (16 atoms, 200 k-points, spin-polarised): from 44 s (bands at 20 k-points) to 2.5 min (bands at 680 k-points) on 16 vCPUs (AMD EPYC), summing to 24 min.", "BoltzTraP2, band interpolation and Boltzmann transport, 6 runs (16 atoms): from 3 s (19 bands, 20 irreducible k-points) to 36 s (20 bands, 2,041 irreducible k-points) on 4 vCPUs (Intel Xeon), summing to 62 s.", "Together these used 6.4 vCPU-hours."]}}